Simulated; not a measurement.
{"formula": "Sr3LaMnCrO8", "space_group": "Amm2", "property": "a calculation that gave no result", "of": {"calculation": "a switching path"}, "method": {"name": "a switching path, for the crystal as relaxed in r²SCAN+U (U = 1.7 eV on Mn and 1 eV on Cr)", "program": "The DFT code for the ground state"}, "notes": ["The remaining notes are on the crystal's structure and ground state.", "In our tests on oxides, the gap in r²SCAN with a U missed measured ones by 0.5 eV on average, and was about as often too wide as too narrow.", "r²SCAN+U can choose the wrong magnetic order, or give one to a crystal that really has none."], "structure": {"cell": {"a": 5.405, "b": 5.415, "c": 12.484}, "sites": [["Sr", "2a", 0, 0, 0], ["Sr", "2a", 0, 0, 0.2856], ["Sr", "2b", 0.5, 0, 0.4975], ["La", "2b", 0.5, 0, 0.7831], ["Mn", "2a", 0, 0, 0.6396], ["Cr", "2b", 0.5, 0, 0.1398], ["O", "2a", 0, 0, 0.4859], ["O", "2a", 0, 0, 0.8005], ["O", "2b", 0.5, 0, 0.3014], ["O", "2b", 0.5, 0, 0.9735], ["O", "8f", 0.2476, 0.2423, 0.6437]], "relaxed_in": "r²SCAN+U (U = 1.7 eV on Mn and 1 eV on Cr)", "starting_structure": "a calculated one from the Materials Project"}, "ground_state": {"method": "r²SCAN+U", "program": "dft", "energy_above_hull_meV_per_atom": 0, "magnetic_order": "ferrimagnetic"}, "notes_on_the_results": {"notes": ["The polarisation would be the change from a reference, a non-polar structure halfway to the reversed crystal, and each one that DFT was given couldn't be relaxed, or changed too far as it relaxed. The search found only far references, which take a large shear, or a shift of over 1.2 Å for some atom or 0.56 Å as a root mean square. A real crystal may well not switch by so long a route."]}, "run_times": {"this_calculation": ["r²SCAN+U relaxation, 2 runs (14 atoms, spin-polarised): 23 s (120 k-points, 5 steps) and 95 s (72 k-points, 22 steps) on 16 vCPUs (AMD EPYC).", "r²SCAN+U single point (14 atoms, 210 k-points, spin-polarised): 39 s on 16 vCPUs (AMD EPYC).", "Together these used 42 vCPU-minutes."]}}